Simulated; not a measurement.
{"formula": "Sr3Ag2Zn4", "space_group": "C2/m", "property": "electric field gradients and quadrupole couplings", "method": {"name": "r²SCAN", "program": "dft", "known_error": "In our tests on 74 crystals, 83 quadrupole couplings of various elements lay typically 10% from the measured ones, and within 25% four times in five, though small ones can be far off."}, "notes": ["The gradients are for atoms at rest. Vzz is the tensor's principal value of largest size. A coupling is the size of eQVzz/h, for the isotope's tabulated quadrupole moment Q (Stone, IAEA, INDC(NDS)-0833, 2021). A site's number counts its element's sites in the structure's order."], "caution": "Some of these results are doubtful; see the notes after them.", "values": {"sites": {"Sr1": {"Vzz_1e21_V_per_m2": -2.87, "asymmetry": 0.37, "isotope": "87Sr", "quadrupole_coupling_size_MHz": 21.1, "highest_NQR_line_MHz": 3.49}, "Sr2": {"Vzz_1e21_V_per_m2": -2.59, "asymmetry": 0.4, "isotope": "87Sr", "quadrupole_coupling_size_MHz": 19.1, "highest_NQR_line_MHz": 3.14}, "Ag": {"Vzz_1e21_V_per_m2": 9.42, "asymmetry": 0.09}, "Zn1": {"Vzz_1e21_V_per_m2": 5.58, "asymmetry": 0.16, "Vzz_axis": "at 89° to its shortest bond (to Zn)", "isotope": "67Zn", "quadrupole_coupling_size_MHz": 16.5, "highest_NQR_line_MHz": 4.92}, "Zn2": {"Vzz_1e21_V_per_m2": 6.33, "asymmetry": 0.27, "Vzz_axis": "at 89° to its shortest bond (to Zn)", "isotope": "67Zn", "quadrupole_coupling_size_MHz": 18.7, "highest_NQR_line_MHz": 5.52}}}, "structure": {"cell": {"a": 11.708, "b": 4.535, "c": 8.972, "beta": 103.68}, "sites": [["Sr", "2a", 0, 0, 0], ["Sr", "4i", 0.3309, 0, 0.3338], ["Ag", "4i", 0.3894, 0, 0.7246], ["Zn", "4i", 0.0506, 0, 0.3894], ["Zn", "4i", 0.2739, 0, 0.9475]], "relaxed_in": "r²SCAN", "starting_structure": "a calculated one from the Alexandria database"}, "ground_state": {"method": "r²SCAN", "program": "dft", "energy_above_hull_meV_per_atom": 14, "magnetic_order": "none"}, "notes_on_the_results": {"notes": ["At Sr1, Sr2 and Ag, a coarser mesh of k-points may change the gradient by up to a quarter, or by 0.04 × 10²¹ V/m² where it is small."]}, "run_times": {"this_property": ["r²SCAN single point with electric field gradients, 2 runs (9 atoms): 20 s (810 k-points) and 37 s (1,728 k-points) on 16 vCPUs (AMD EPYC)."]}}